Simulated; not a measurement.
{"formula": "C13H6S12", "space_group": "P-1", "property": "Bader charges", "method": {"name": "r²SCAN+rVV10, with Bader's analysis of the density", "program": "our DFT code", "known_error": "In our tests on over 100 crystals, our DFT code's and VASP's mean charges of an element differed by 0.01 e in the median, and by about 0.3 e at most, in perchlorates, where our DFT code's match a calculation with all the electrons."}, "notes": ["Sites are numbered by element in the order of the structure's list, and are given only where an element's atoms differ by 0.05 e or more.", "A Bader charge is not an oxidation state: in a salt it's usually smaller, and in an alloy it also counts how the atoms share the space.", "Our own script averages the atoms' charges, and gives any maximum of the density on a bond between two like atoms of a non-metal or metalloid to those atoms."], "caution": "The crystal's structure or ground state is in some doubt; see the notes after the results.", "structure": {"cell": {"a": 6.383, "b": 9.222, "c": 17.008, "alpha": 83.24, "beta": 81.9, "gamma": 69.68}, "sites": [["C", "2i", 0.033, 0.1347, 0.226], ["C", "2i", 0.036, 0.8819, 0.4243], ["C", "2i", 0.0702, 0.9797, 0.3619], ["C", "2i", 0.0813, 0.4943, 0.3588], ["C", "2i", 0.0873, 0.6675, 0.5371], ["C", "2i", 0.0928, 0.3604, 0.1052], ["C", "2i", 0.0977, 0.7372, 0.16], ["C", "2i", 0.1174, 0.5913, 0.2963], ["C", "2i", 0.1341, 0.2789, 0.4705], ["C", "2i", 0.2562, 0.0774, 0.2338], ["C", "2i", 0.2903, 0.8618, 0.044], ["C", "2i", 0.2999, 0.3261, 0.147], ["C", "2i", 0.3162, 0.6875, 0.1727], ["H", "2i", -0.0137, 0.4812, 0.1114], ["H", "2i", 0.1355, 0.3413, 0.042], ["H", "2i", 0.2595, 0.3717, 0.2056], ["H", "2i", 0.2645, 0.9718, 0.0685], ["H", "2i", 0.3374, 0.8689, 0.98], ["H", "2i", 0.4163, 0.3776, 0.1113], ["S", "2i", 0.0321, 0.8156, 0.0642], ["S", "2i", 0.0852, 0.7592, 0.8578], ["S", "2i", 0.096, 0.2854, 0.7602], ["S", "2i", 0.1479, 0.8893, 0.6893], ["S", "2i", 0.1876, 0.5112, 0.6056], ["S", "2i", 0.234, 0.1219, 0.5388], ["S", "2i", 0.2575, 0.7579, 0.4772], ["S", "2i", 0.3043, 0.3685, 0.4102], ["S", "2i", 0.3354, 0.9927, 0.3277], ["S", "2i", 0.3859, 0.6047, 0.2668], ["S", "2i", 0.4548, 0.1187, 0.1628], ["S", "2i", 0.49, 0.2909, 0.9072]], "relaxed_in": "r²SCAN+rVV10", "starting_structure": "a measured one from the Crystallography Open Database"}, "values": {"mean_charges_e": {"C": -0.25, "H": 0.08, "S": 0.23}, "charges_of_unlike_sites_e": {"C1": -0.3, "C2": -0.27, "C3": -0.28, "C4": -0.28, "C5": -0.3, "C6": -0.08, "C7": -0.3, "C8": -0.27, "C9": -0.3, "C10": -0.29, "C11": -0.19, "C12": -0.08, "C13": -0.31, "S1": 0.16, "S2": 0.12, "S3": 0.26, "S4": 0.26, "S5": 0.31, "S6": 0.29, "S7": 0.27, "S8": 0.28, "S9": 0.26, "S10": 0.29, "S11": 0.13, "S12": 0.13}, "mean_basin_volumes_Å3": {"C": 9.8, "H": 6.2, "S": 24.7}}, "ground_state": {"method": "r²SCAN+rVV10", "program": "our DFT code", "energy_above_hull_meV_per_atom": 301, "magnetic_order": "none"}, "notes_on_the_results": {"notes": ["The remaining notes are on the crystal's structure and ground state.", "In our tests on crystals of molecules, so narrow a gap in r²SCAN+rVV10 was typically 25 to 40% narrower than HSE06's, which may itself be too narrow."]}, "run_times": {"this_property": ["Our DFT code, r²SCAN+rVV10 single point with Bader charges (62 atoms, 40 k-points): 75 s on 16 vCPUs (Intel Xeon)."]}}